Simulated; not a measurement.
{"formula": "SnSe5", "space_group": "C2/m", "property": "Seebeck coefficient against doping and temperature", "of": {"carriers": "holes"}, "method": {"name": "Boltzmann equation at a constant relaxation time, on HSE06's bands with spin–orbit coupling, as our own script fitted them to its levels and r²SCAN's", "program": "The DFT code and BoltzTraP2 26.3.1", "known_error": "In our tests on 16 doped crystals with gaps under 1 eV in r²SCAN, it missed 66 measured coefficients by 20 μV/K in the median, and nine in ten by under 70."}, "notes": ["BoltzTraP2 interpolated the bands from 694 k-points that symmetry leaves distinct, and misses further points near the edges by about 3 meV.", "Each mass is that of one parabolic band with as many holes and the same conductivity or Seebeck coefficient. Those are of the holes alone, and count the undoped crystal's own among them.", "The values without an axis are for grains of all orientations side by side. In so low a symmetry the axes are the conductivity's principal ones, which are found anew at each doping and temperature.", "While one sign of carrier conducts, the coefficient depends on how the relaxation time changes with energy, and not on its length. The second set of values has scattering in proportion to the density of states, which in doped crystals missed measurements by more, nearly always falling short, and sometimes had the wrong sign.", "The highest power factor is sought among the dopings of 10¹⁷ to 10²¹ per cm³ that give the coefficient the carriers' own sign, and leave the Fermi level within 0.5 eV of the gap.", "Doping only moves the Fermi level in the static crystal's bands, which is crude at 10²¹ per cm³. Phonon drag and polarons are left out, and whether the crystal can be so doped or so heated isn't calculated."], "caution": "Some of these results are doubtful; see the notes after them.", "structure": {"cell": {"a": 12.601, "b": 3.793, "c": 6.462, "beta": 100.25}, "sites": [["Sn", "2a", 0, 0, 0], ["Se", "2d", 0, 0.5, 0.5], ["Se", "4i", 0.127, 0, 0.3845], ["Se", "4i", 0.372, 0, 0.1244]], "relaxed_in": "r²SCAN+rVV10", "starting_structure": "a calculated one from the Open Quantum Materials Database"}, "values": {"net_doping_per_cm3": [1e+18, 1e+19, 1e+20, 1e+21], "seebeck_coefficient_microvolt_per_K": {"300 K": [545, 350, 173, 46], "600 K": [642, 449, 257, 95], "900 K": [75, 481, 313, 140]}, "seebeck_coefficient_with_scattering_by_density_of_states_microvolt_per_K": {"300 K": [451, 260, 109, 19], "600 K": [549, 373, 188, 40], "900 K": [-316, 331, 239, 68]}, "seebeck_coefficient_by_axis_microvolt_per_K": {"best conducting": {"300 K": [549, 354, 176, 44], "600 K": [645, 450, 256, 86], "900 K": [220, 483, 304, 123]}, "second": {"300 K": [532, 339, 174, 51], "600 K": [651, 458, 266, 103], "900 K": [-221, 501, 325, 152]}, "third": {"300 K": [549, 353, 163, 46], "600 K": [621, 437, 245, 117], "900 K": [191, 446, 322, 171]}}, "conductivity_over_relaxation_time_1e18_per_ohm_m_s": {"300 K": [0.052, 0.52, 5.0, 39], "600 K": [0.046, 0.45, 4.4, 35], "900 K": [0.11, 0.39, 3.7, 30]}, "conductivity_over_relaxation_time_by_axis_1e18_per_ohm_m_s": {"best conducting": {"300 K": [0.087, 0.87, 8.5, 69], "600 K": [0.078, 0.77, 7.5, 60], "900 K": [0.15, 0.65, 6.2, 49]}, "second": {"300 K": [0.04, 0.4, 3.7, 32], "600 K": [0.035, 0.34, 3.4, 29], "900 K": [0.1, 0.31, 3.0, 26]}, "third": {"300 K": [0.03, 0.3, 2.8, 15], "600 K": [0.024, 0.24, 2.3, 16], "900 K": [0.076, 0.21, 1.9, 16]}}, "undoped_seebeck_coefficient_microvolt_per_K": {"600 K": -211, "900 K": -190}, "undoped_seebeck_coefficient_with_scattering_by_density_of_states_microvolt_per_K": {"600 K": -575, "900 K": -406}, "undoped_seebeck_coefficient_by_axis_microvolt_per_K": {"best conducting": {"600 K": 45, "900 K": -52}, "second": {"600 K": -526, "900 K": -403}, "third": {"600 K": -127, "900 K": -68}}, "undoped_conductivity_over_relaxation_time_1e18_per_ohm_m_s": {"600 K": 0.0051, "900 K": 0.12}, "undoped_conductivity_over_relaxation_time_by_axis_1e18_per_ohm_m_s": {"best conducting": {"600 K": 0.006, "900 K": 0.14}, "second": {"600 K": 0.0058, "900 K": 0.14}, "third": {"600 K": 0.0034, "900 K": 0.075}}, "undoped_carriers_of_each_sign_per_cm3": {"600 K": 3.8e+16, "900 K": 9.7e+17}, "fermi_level_below_the_valence_band_top_eV": {"300 K": [-0.09, -0.03, 0.05, 0.2], "600 K": [-0.25, -0.13, 0.0, 0.18], "900 K": [-0.4, -0.26, -0.08, 0.15]}, "conductivity_mass_in_electron_masses": {"300 K": [0.54, 0.54, 0.56, 0.73], "600 K": [0.62, 0.62, 0.64, 0.8], "900 K": [0.74, 0.75, 0.76, 0.93]}, "seebeck_mass_in_electron_masses": {"300 K": [1.5, 1.5, 1.6, 1.5], "600 K": [1.6, 1.6, 1.7, 1.7], "900 K": [1.7, 1.7, 1.8, 1.8]}, "highest_power_factor_over_relaxation_time_1e10_W_per_m_K2_s": {"300 K": 16, "600 K": 38, "900 K": 60}, "doping_at_that_power_factor_per_cm3": {"300 K": 2e+20, "600 K": 4e+20, "900 K": 8e+20}, "seebeck_coefficient_at_that_power_factor_microvolt_per_K": {"300 K": 129, "600 K": 155, "900 K": 157}, "gap_of_these_bands_eV": 0.76}, "ground_state": {"method": "r²SCAN+rVV10", "program": "dft", "energy_above_hull_meV_per_atom": 102, "magnetic_order": "none"}, "notes_on_the_results": {"notes": ["The bands are r²SCAN's, corrected by a fit to HSE06's own levels at 50 k-points. Near the edges the fit misses a point that is left out of it by about 5 meV, on average.", "The bands have a gap of 0.76 eV, against a gap of 0.52 eV in r²SCAN with spin–orbit coupling. HSE06 was made self-consistent on a thin k-mesh, which can widen a narrow gap by about 0.05 eV.", "Within 0.3 eV of their top, the valence bands have maxima at a point near k = (0.01, 0.18, −0.5) (2 valleys), at a point near k = (0.01, 0.26, 0) (2 valleys, 0.03 eV lower), at the zone-boundary point k = (0.5, 0.5, 0) (one valley, 0.27 eV lower), at the zone-boundary point k = (0.5, 0.5, 0) (one valley, 0.28 eV lower) and further off at other points. Here k is in the reciprocal axes of the conventional cell. Valleys with a barrier of under 15 meV between them count as one.", "The undoped crystal's own electrons and holes change the coefficient by 10 μV/K or more up to 10¹⁹ per cm³ at 900 K, and the second set's often at heavier doping and lower temperature too. Those values hang on the gap, and on giving electrons and holes the same relaxation time.", "The undoped values hang on the gap, and the coefficient above all on the assumption that electrons and holes have the same relaxation time. At 600 K they hold only for a perfect crystal, since a real one's defects can outnumber so few carriers. At 300 K the gap is too wide for the sums to give them.", "The remaining notes are on the crystal's structure and ground state.", "The crystal's relaxation began in space group P-1 with 6 atoms in the primitive cell, and ended within 0.03 Å of the higher symmetry of space group C2/m.", "In r²SCAN+rVV10, a gap as narrow as this crystal's is often half the real one, or less."]}, "run_times": {"this_property": ["r²SCAN single point, 2 runs (6 atoms): 6 s (72 k-points) and 12 s (288 k-points) on 4 vCPUs (AMD EPYC).", "r²SCAN single point with band energies (6 atoms, 168 k-points, bands at 436 k-points): 13 s on 16 vCPUs (AMD EPYC).", "r²SCAN single point with band energies, 2 runs (6 atoms, 168 k-points): 10 s (bands at 82 k-points) and 12 s (bands at 15 k-points) on 4 vCPUs (AMD EPYC).", "r²SCAN+SOC single point with band energies, 9 runs (6 atoms, 128 k-points): from 13 s (bands at 136 k-points) to 87 s (bands at 137 k-points) on 16 vCPUs, summing to 3.8 min.", "Gaussian-process model of a hybrid's correction to the bands, 3 runs: 2 s each on 4 vCPUs (Intel Xeon), summing to 6 s.", "HSE06+SOC single point with band energies, 2 runs (6 atoms, 32 k-points, light settings): 60 s (bands at 18 k-points) and 67 s (bands at 14 k-points) on 16 vCPUs (AMD EPYC).", "BoltzTraP2, band interpolation and Boltzmann transport (6 atoms, 6 bands, 694 irreducible k-points): 15 s on 4 vCPUs (Intel Xeon).", "BoltzTraP2, band interpolation and search for valleys (6 atoms, 6 bands, 694 irreducible k-points): 11 s on 4 vCPUs (Intel Xeon).", "Together these used 1.7 vCPU-hours."]}}